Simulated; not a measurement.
{"formula": "BaCaHg2F8", "space_group": "I-4m2", "property": "relaxed structure and formation energy", "method": {"name": "r²SCAN", "program": "our DFT code", "known_error": "On oxides and halides in our tests, it missed measured formation enthalpies by 0.07 eV per atom and volumes by 1% on average. Its competing phases and elements may have used any of our builds. Put on one zero, their energies agreed within 0.13 meV per atom in nine of ten, but about one magnetic run in fifty ended in another state."}, "notes": ["A learned potential took the relaxation's first steps, and DFT finished it. No distortion of lower symmetry was looked for, except any that an order of spins or orbitals brings, so the crystal may be unstable against one.", "The values with spin–orbit coupling rest on a further run, with no atom moved. All the others leave it out. In our tests on six compounds, our DFT code and VASP differed by 0.01 eV per atom on average in the coupling's effect on the formation energy.", "The hull is built from a list of measured and predicted phases of these elements, in the same method. Most of those were relaxed by a learned potential and then loosely by DFT, which in a few left the potential's cell as it was.", "A label such as Hg1 counts that element's sites, in the structure's order.", "The formation energy is relative to bcc Ba, fcc Ca, solid Hg and F₂ molecules.", "Our list of phases has no other structure of this formula, so none was compared.", "The gap of a halide in r²SCAN is typically 25 to 35% too narrow, by our tests.", "With spin–orbit coupling a gap in r²SCAN is usually too narrow, so it needn't be nearer the real one than the gap without."], "values": {"formation_energy_eV_per_atom": -2.876, "energy_above_hull_meV_per_atom": 41, "cohesive_energy_eV_per_atom": 3.88, "band_gap_eV": 2.98, "gap_is_direct": true, "least_direct_gap_eV": 2.98, "density_g_per_cm3": 6.6, "volume_Å3_per_atom": 15.32, "magnetic_order": "none", "formation_energy_with_spin_orbit_eV_per_atom": -2.864, "band_gap_with_spin_orbit_eV": 2.86, "least_direct_gap_with_spin_orbit_eV": 2.86, "dimensions_of_bonding": 3, "is_polar": false, "nearest_neighbours_Å": {"Ca–F": 2.39, "Hg–F": 2.43, "Ba–F": 2.6}, "neighbours": {"Ba": "8 F at 2.60 Å [BaF₈ cube]", "Ca": "8 F at 2.39 Å [CaF₈ cube]", "Hg1": "8 F at 2.43 Å [HgF₈ cube]", "Hg2": "8 F at 2.44 Å [HgF₈ cube]", "F": "1 Ca at 2.39 Å, 2 Hg at 2.43 and 2.44 Å and 1 Ba at 2.60 Å"}, "lowest_mixture_of_other_formulas": [{"formula": "HgF2", "space_group": "Fm-3m", "share_of_atoms": 0.375, "formation_energy_eV_per_atom": -1.614, "structure_is_from": "the Materials Project"}, {"formula": "Ba2HgF6", "space_group": "P-3", "share_of_atoms": 0.375, "formation_energy_eV_per_atom": -3.334, "structure_is_from": "our own calculations"}, {"formula": "CaF2", "space_group": "Fm-3m", "share_of_atoms": 0.25, "formation_energy_eV_per_atom": -4.245, "structure_is_from": "the Materials Project"}], "energy_above_that_mixture_meV_per_atom": 41}, "structure": {"cell": {"a": 5.683, "c": 11.388}, "sites": [["Ba", "2a", 0, 0, 0], ["Ca", "2c", 0, 0.5, 0.25], ["Hg", "2b", 0, 0, 0.5], ["Hg", "2d", 0, 0.5, 0.75], ["F", "16j", 0.2336, 0.2403, 0.3673]], "relaxed_in": "r²SCAN", "before_relaxation": {"source": "a calculated one from the Alexandria database", "space_group": "I-4m2", "cell": {"a": 5.77, "c": 11.585}, "sites": [["Ba", "2a", 0, 0, 0], ["Ca", "2c", 0, 0.5, 0.25], ["Hg", "2b", 0, 0, 0.5], ["Hg", "2d", 0, 0.5, 0.75], ["F", "16j", 0.2338, 0.2421, 0.3673]]}}, "notes_on_the_results": {"notes": ["Through its 8 F, Ba shares edges with 4 Ca and 8 Hg. Through its 8 F, Ca shares edges with 4 Ba and 8 Hg. Through its 8 F, each Hg shares edges with 4 Ba, 4 Ca and 4 Hg.", "No moments survive from a start with parallel spins.", "The band gap is direct, at Γ."]}, "run_times": {"relaxation_and_ground_state": ["The learned potential PET-MAD, first guess at the structure, which DFT may not use (12 atoms): 15 s on 4 vCPUs (AMD EPYC).", "Our DFT code, r²SCAN single point, 2 runs (12 atoms): 8 s (32 k-points) and 23 s (75 k-points, spin-polarised) on 4 vCPUs (Intel Xeon).", "Our DFT code, r²SCAN relaxation (12 atoms, 75 k-points, 4 steps): 17 s on 4 vCPUs (Intel Xeon).", "Our DFT code, r²SCAN relaxation (12 atoms, 200 k-points, 2 steps): 5 s on 16 vCPUs (Intel Xeon).", "Our DFT code, r²SCAN single point with band energies, 2 runs (12 atoms, 75 k-points): 14 s (bands at 3 k-points) and 24 s (bands at 38 k-points) on 4 vCPUs (Intel Xeon).", "Our DFT code, r²SCAN+SOC single point with band energies (12 atoms, 32 k-points, bands at 8 k-points): 24 s on 4 vCPUs (Intel Xeon).", "Our DFT code, r²SCAN+SOC single point with band energies (12 atoms, 32 k-points, with a search for the band edges over many further k-points): 25 s on 16 vCPUs (Intel Xeon).", "Together these used 16 vCPU-minutes."]}}